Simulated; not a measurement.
{"formula": "BaZnCl4", "space_group": "Pbcn", "property": "lattice thermal conductivity", "of": {"temperature_K": 300}, "method": {"name": "the phonons' Boltzmann equation with three-phonon, four-phonon and isotope scattering, and wave-like tunnelling between branches, on forces from r²SCAN+rVV10", "program": "The DFT code, phono3py 4.13 and FourPhonon 1.3, with our own scripts for the force constants", "known_error": "In our test of r²SCAN near 300 K on 7 crystals with such strongly damped phonons, it was typically a factor of 1.4 from the measured value, and mostly too low."}, "notes": ["The conductivity is a mean over directions, for the perfect lattice as it is at 0 K, whether or not that survives to this temperature.", "The force constants were fitted to the forces in 58 randomly displaced supercells, with Born charges found by perturbation theory with r²SCAN.", "The strongest bonds set the cubic forces' share, which says little of a loosely held atom.", "The carriers' medians are weighted by the heat that each mode carries, and that of the free path needn't be the product of the other two. These medians follow whichever modes still carry the heat, so more scattering can raise them.", "Branches are counted from the lowest at each wavevector.", "The phonons' mesh has 243 wavevectors, and a listed mode's share of the heat is that of all its equivalent wavevectors together. The modes nearest Γ also stand for the longer waves that the mesh misses, so their shares, and those of the lowest frequencies, depend on the mesh. The four-phonon rates are sampled at random, so the lifetime and share of a mode that is scattered mostly that way can be far off.", "Tunnelling between branches is in the conductivity, and is left out of the shares of the heat and of the medians.", "An element's sites are numbered in the order in which the structure lists them.", "Wavevectors q are in the reciprocal axes of the conventional cell.", "The remaining notes are on the crystal's structure and ground state.", "The gap of a halide in r²SCAN+rVV10 is typically 25 to 35% too narrow, by our tests."], "caution": "Some of these results are doubtful; see the notes after them.", "structure": {"cell": {"a": 6.487, "b": 15.28, "c": 6.755}, "sites": [["Ba", "4c", 0, 0.1291, 0.25], ["Zn", "4c", 0, 0.3897, 0.25], ["Cl", "8d", 0.1425, 0.299, 0.0189], ["Cl", "8d", 0.2458, 0.037, 0.9071]], "relaxed_in": "r²SCAN+rVV10", "starting_structure": "a measured one from the Crystallography Open Database"}, "values": {"conductivity_W_per_m_K": 0.68, "conductivity_by_axis_W_per_m_K": {"a": 0.89, "b": 0.58, "c": 0.55}, "isotopically_pure_conductivity_W_per_m_K": 0.68, "conductivity_in_100_nm_grains_W_per_m_K": 0.6, "conductivity_by_axis_within_one_100_nm_grain_W_per_m_K": {"a": 0.79, "b": 0.53, "c": 0.49}, "frequency_below_which_heat_is_carried_in_100_nm_grains_cm-1": {"50%": 33, "90%": 99}, "percent_of_heat_by_the_lowest_three_branches_in_100_nm_grains": 51, "lattice_thermal_diffusivity_mm2_per_s": 0.48, "isochoric_heat_capacity_MJ_per_m3_K": 1.41, "heat_carriers": {"median_free_path_nm": 8.5, "median_speed_km_per_s": 1.5, "median_lifetime_ps": 4.9, "percent_of_heat_capacity_that_carries_half_the_heat": 0.94}, "frequency_below_which_heat_is_carried_cm-1": {"50%": 30, "90%": 89}, "percent_of_heat_by_frequency_cm-1": {"0 to 20": 30, "20 to 40": 37, "40 to 60": 14, "60 to 80": 7, "80 to 100": 4, "100 to 120": 1, "120 to 140": 1, "140 to 160": 1, "160 to 180": 1, "over 180": 4}, "percent_of_heat_by_branch": {"1": 25, "2": 24, "3": 8, "4": 5, "5": 7, "6": 4, "7 to 72": 28}, "modes_that_carry_the_most_heat": [{"branch": 1, "at": "q = (1/9, 0, 0)", "equivalent_wavevectors": 2, "frequency_cm-1": 11, "speed_km_per_s": 2.0, "lifetime_ps": 47, "percent_of_heat": 3.3}, {"branch": 2, "at": "q = (1/9, 0, 0)", "equivalent_wavevectors": 2, "frequency_cm-1": 13, "speed_km_per_s": 2.1, "lifetime_ps": 38, "percent_of_heat": 3.2}, {"branch": 2, "at": "q = (1/9, 1/3, 1/9)", "equivalent_wavevectors": 8, "frequency_cm-1": 21, "speed_km_per_s": 1.8, "lifetime_ps": 14, "percent_of_heat": 3.0}, {"branch": 2, "at": "q = (0, 0, 1/9)", "equivalent_wavevectors": 2, "frequency_cm-1": 12, "speed_km_per_s": 2.1, "lifetime_ps": 36, "percent_of_heat": 2.7}, {"branch": 1, "at": "q = (1/9, 1/3, 0)", "equivalent_wavevectors": 4, "frequency_cm-1": 17, "speed_km_per_s": 1.7, "lifetime_ps": 20, "percent_of_heat": 2.3}, {"branch": 5, "at": "q = (0, 1/3, 0)", "equivalent_wavevectors": 2, "frequency_cm-1": 28, "speed_km_per_s": 3.7, "lifetime_ps": 5.8, "percent_of_heat": 2.1}, {"branch": 2, "at": "q = (1/9, 0, 1/9)", "equivalent_wavevectors": 4, "frequency_cm-1": 14, "speed_km_per_s": 1.7, "lifetime_ps": 22, "percent_of_heat": 2.1}, {"branch": 3, "at": "q = (0, 0, 1/9)", "equivalent_wavevectors": 2, "frequency_cm-1": 17, "speed_km_per_s": 2.9, "lifetime_ps": 14, "percent_of_heat": 1.9}], "heat_capacity_weighted_anharmonic_linewidth_percent_of_frequency": 5.1, "cubic_forces_at_classical_thermal_displacements_percent_of_harmonic": 25, "four_phonon_percent_of_heat_carrying_phonons_scattering": 21, "tunnelling_percent_of_conductivity": 31}, "ground_state": {"method": "r²SCAN+rVV10", "program": "dft", "energy_above_hull_meV_per_atom": 0, "magnetic_order": "none"}, "notes_on_the_results": {"notes": ["The conductivity would be 24% higher without four-phonon scattering, and unchanged in the relaxation-time approximation.", "Our own correction for the longest sound waves, which phono3py's mesh samples poorly, gives 10% of the conductivity.", "The grains' walls are taken to scatter every phonon. The conductivity in grains includes 0.21 W/(m K) of tunnelling, which was calculated again with the walls' scattering added to the modes' widths. The values by axis within one grain include tunnelling.", "Tunnelling isn't calculated again for the mean values without four-phonon scattering and with one isotope of each element, but is held at 0.21 W/(m K).", "By the fitted force constants, the lowest optical mode at Γ is 26 cm⁻¹, with 57% of its kinetic energy on Cl (34% on Cl1 and 24% on Cl2) and 39% on Ba; and the lowest mode of the waves that double the cell, at q = (0, 1/2, 0), is 17 cm⁻¹, moving the atoms mostly along c, with 49% of its kinetic energy on Ba, 33% on Cl (18% on Cl2 and 15% on Cl1) and 18% on Zn. Under 40 cm⁻¹ the fit can be off by tens of cm⁻¹, and can hide a weak instability. A mode can be low because its atoms are heavy, so these shares needn't show which atom is held most loosely.", "At 300 K its phonons are strongly damped. Heat then also shifts their frequencies, which is left out, and can change the value by a third or more.", "A separate calculation of its harmonic spectrum, by frozen waves, found no imaginary mode at its own wavevectors."]}, "run_times": {"this_property": ["Drawing of randomly displaced supercells: 2 s on 4 vCPUs (AMD EPYC).", "r²SCAN+rVV10 single point, 62 runs: from 8 s (72 atoms, 2 k-points) to 42 s (120 atoms, 4 k-points) on 16 vCPUs (AMD EPYC), summing to 17 min.", "r²SCAN DFPT permittivity and Born charges with their ground state (24 atoms, 18 k-points, further k-points of its own for the field's response): 21 s on 16 vCPUs (AMD EPYC).", "phono3py and FourPhonon, phonon Boltzmann transport with three-phonon scattering and randomly sampled four-phonon processes, after a fit of force constants to given forces (24 atoms, 243 three-phonon q-points): 5.2 min on 16 vCPUs (AMD EPYC).", "Together these used 5.9 vCPU-hours."]}}